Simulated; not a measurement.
{"formula": "MnBr2·4H2O", "space_group": "P2_1/c", "property": "Bader charges", "method": {"name": "r²SCAN+U+rVV10 (U = 1.7 eV on Mn), with Bader's analysis of the density", "program": "our DFT code", "known_error": "In our tests on over 100 crystals, our DFT code's and VASP's mean charges of an element differed by 0.01 e in the median, and by about 0.3 e at most, in perchlorates, where our DFT code's match a calculation with all the electrons."}, "notes": ["A Bader charge is not an oxidation state: in a salt it's usually smaller, and in an alloy it also counts how the atoms share the space.", "Our own script averages the atoms' charges, and gives any maximum of the density on a bond between two like atoms of a non-metal or metalloid to those atoms.", "The remaining notes are on the crystal's structure and ground state.", "In our tests on oxides of divalent Mn or Ni, the gap in r²SCAN with a U was mostly too narrow, by up to 1.8 eV.", "r²SCAN+U+rVV10 can choose the wrong magnetic order, or give one to a crystal that really has none."], "caution": "The crystal's structure or ground state is in some doubt; see the notes after the results.", "values": {"mean_charges_e": {"Mn": 1.54, "O": -1.26, "H": 0.62, "Br": -0.72}, "mean_basin_volumes_Å3": {"Mn": 10.8, "O": 17.1, "H": 2.1, "Br": 36.2}}, "structure": {"cell": {"a": 6.191, "b": 9.552, "c": 12.159, "beta": 110.38}, "sites": [["Mn", "4e", 0.2524, 0.1602, 0.2384], ["O", "4e", 0.0414, 0.6134, 0.1994], ["O", "4e", 0.1681, 0.5326, 0.6402], ["O", "4e", 0.4769, 0.7235, 0.3309], ["O", "4e", 0.4875, 0.0211, 0.3666], ["H", "4e", 0.0089, 0.6495, 0.1195], ["H", "4e", 0.0134, 0.5696, 0.6024], ["H", "4e", 0.0617, 0.513, 0.1906], ["H", "4e", 0.2714, 0.5786, 0.6068], ["H", "4e", 0.3209, 0.6878, 0.2888], ["H", "4e", 0.3795, 0.5463, 0.0658], ["H", "4e", 0.4881, 0.1956, 0.087], ["H", "4e", 0.4904, 0.5798, 0.8539], ["Br", "4e", 0.0363, 0.6902, 0.9375], ["Br", "4e", 0.3549, 0.1349, 0.8923]], "relaxed_in": "r²SCAN+U+rVV10 (U = 1.7 eV on Mn)", "starting_structure": "a calculated one from the Materials Project"}, "ground_state": {"method": "r²SCAN+U+rVV10", "program": "our DFT code", "energy_above_hull_meV_per_atom": 0, "magnetic_order": "antiferromagnetic", "kind_of_order_is_decided_in_this_method": false}, "notes_on_the_results": {"notes": ["The remaining notes are on the crystal's structure and ground state.", "The magnetic order is undecided, since the lowest states are too close to rank with confidence.", "The gap depends on the order: in r²SCAN+U+rVV10 and on the same k-points, another state, with a net moment of 2.5 μB per formula unit, has a gap that is 0.22 eV narrower."]}, "run_times": {"this_property": ["Our DFT code, r²SCAN+U+rVV10 single point with Bader charges (60 atoms, 60 k-points, spin-polarised): 2.4 min on 16 vCPUs (Intel Xeon)."]}}